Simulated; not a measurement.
{"formula": "NaInSe2", "space_group": "R-3m", "property": "relaxed structure and ground state", "method": {"name": "PBEsol", "program": "dft", "in_general": "The crystal is relaxed with density functional theory in a plane-wave PAW code, using PBEsol, a GGA functional, with spin. DFT starts from a learned potential's guess (PET-MAD or PET-OMat) where that lies near the starting structure, and from the starting structure too where the guess goes far. A few collinear magnetic orders are tried wherever a moment survives, and the relaxation keeps the starting symmetry unless such an order lowers it. All this is at 0 K, for perfectly ordered crystals, without zero-point energy, spin–orbit coupling, a Hubbard U or long-range dispersion forces."}, "values": {"volume_Å3_per_atom": 23.79, "density_g_per_cm3": 5.16, "formation_energy_eV_per_atom": -0.803, "band_gap_eV": 1.02, "least_direct_gap_eV": 1.22, "magnetic_order": "none"}, "structure": {"cell": {"a": 3.973, "c": 20.887}, "sites": [["Na", "3a", 0, 0, 0], ["In", "3b", 0, 0, 0.5], ["Se", "6c", 0, 0, 0.2403]], "relaxed_in": "PBEsol", "starting_structure": "a measured one from the Crystallography Open Database", "before_relaxation": {"space_group": "R-3m", "cell": {"a": 3.972, "c": 20.89}, "sites": [["Na", "3a", 0, 0, 0], ["In", "3b", 0, 0, 0.5], ["Se", "6c", 0, 0, 0.24]]}}, "measured": ["Measured at an unlisted temperature: a = 3.972 Å and c = 20.890 Å (Hoppe et al., Zeitschrift für anorganische und allgemeine Chemie 309, 49, 1961; COD 1537426). The relaxed volume is the same. In the measured cell, the relaxed fractional coordinates put every atom within 0.01 Å of its measured place."], "notes_on_the_results": {"notes": ["Relaxed NaInSe₂: space group R-3m, 4 atoms in the primitive cell, 23.79 Å³ per atom, 5.16 g/cm³", "Neighbours: Na has 6 Se at 3.01 Å [NaSe₆ octahedron, angles 83 to 97°]. In has 6 Se at 2.76 Å [InSe₆ octahedron]. Se has 3 In at 2.76 Å and 3 Na at 3.01 Å. The shortest Na–Na distance is 3.97 Å and In–In 3.97 Å.", "Formation energy: −0.803 eV per atom, from bcc Na (space group Im-3m), tetragonal In (space group I4/mmm) and trigonal Se (space group P3_121).", "Magnetism: no moments survive from a start with parallel spins.", "Band gap (PBEsol): 1.02 eV, indirect, from a point near k = (0, 0.13, 1.07) to the zone-boundary point k = (0, 0.5, 1). The least direct gap is 1.22 eV, at Γ. Here k is in the reciprocal axes of the conventional cell."]}, "run_times": {"this_calculation": ["PBEsol single point, 2 runs (4 atoms): 3 s (108 k-points, spin-polarised) and 3 s (400 k-points) on 4 vCPUs (Intel Xeon).", "PBEsol relaxation (4 atoms, 108 k-points, 6 steps): 5 s on 4 vCPUs (Intel Xeon).", "PBEsol single point with band energies, 4 runs (4 atoms, 108 k-points): from 2 s (bands at 12 k-points) to 3 s (bands at 62 k-points) on 4 vCPUs (Intel Xeon), summing to 10 s.", "Together these used 84 vCPU-seconds."]}}